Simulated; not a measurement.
{"formula": "Pd4Ga3Al", "space_group": "R3", "property": "electric field gradients and quadrupole couplings", "method": {"name": "r²SCAN", "program": "our DFT code", "known_error": "In our tests on 74 crystals, 83 quadrupole couplings of various elements lay typically 10% from the measured ones, and within 25% four times in five, though small ones can be far off."}, "notes": ["The gradients are for atoms at rest. Vzz is the tensor's principal value of largest size. A coupling is the size of eQVzz/h, for the isotope's tabulated quadrupole moment Q (Stone, IAEA, INDC(NDS)-0833, 2021). A site's number counts its element's sites in the structure's order."], "caution": "Some of these results are doubtful; see the notes after them.", "structure": {"cell": {"a": 6.919, "c": 8.475}, "sites": [["Pd", "3a", 0, 0, 0], ["Pd", "9b", 0.0255, 0.7626, 0.4759], ["Ga", "9b", 0.1017, 0.3932, 0.9096], ["Al", "3a", 0, 0, 0.7008]], "relaxed_in": "r²SCAN", "starting_structure": "a calculated one from the Open Quantum Materials Database"}, "values": {"sites": {"Pd1": {"Vzz_1e21_V_per_m2": 1.5, "asymmetry": 0.0, "isotope": "105Pd", "quadrupole_coupling_size_MHz": 23.9, "highest_NQR_line_MHz": 7.17}, "Pd2": {"Vzz_1e21_V_per_m2": 0.71, "asymmetry": 0.94, "isotope": "105Pd", "quadrupole_coupling_size_MHz": 11.4, "highest_NQR_line_MHz": 3.03}, "Ga": {"Vzz_1e21_V_per_m2": -5.6, "asymmetry": 0.18, "isotope": "69Ga", "quadrupole_coupling_size_MHz": 23.1, "highest_NQR_line_MHz": 11.6}, "Al": {"Vzz_1e21_V_per_m2": -1.97, "asymmetry": 0.0, "Vzz_axis": "along c (towards a neighbouring Pd)", "isotope": "27Al", "quadrupole_coupling_size_MHz": 7.0, "highest_NQR_line_MHz": 2.1}}}, "ground_state": {"method": "r²SCAN", "program": "our DFT code", "energy_above_hull_meV_per_atom": 2, "magnetic_order": "none"}, "notes_on_the_results": {"notes": ["By Löwdin's projections, Al's p orbital along the axis of Vzz holds 0.78 electrons, and the two across it 0.67 each on average. These counts move charge from anions to cations, so they compare only between sites with like neighbours, and to about 0.03 electron. In our tests an imbalance of under 0.2 electron followed the gradient poorly.", "The gradient at Pd1 and Pd2 is what is left of large parts that cancel. In our repeats of gradients over 0.3 × 10²¹ V/m² that passed our other checks, our DFT code's and VASP's sizes differed by over a quarter at 3 of 36 sites of Pd and 12 of 55 of Pt.", "At Pd1, Pd2 and Ga, a coarser mesh of k-points may change the gradient by up to a quarter, or by 0.04 × 10²¹ V/m² where it is small.", "Where the asymmetry is near 1, Vzz's sign and axis say little."]}, "run_times": {"this_property": ["Our DFT code, r²SCAN single point with electric field gradients, 2 runs (8 atoms): 22 s (1,458 k-points) and 43 s (3,456 k-points) on 16 vCPUs (AMD EPYC).", "Our DFT code, r²SCAN single point (8 atoms, 686 k-points): 45 s on 4 vCPUs (AMD EPYC).", "Together these used 20 vCPU-minutes."]}}